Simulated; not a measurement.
{"formula": "Ni3VS4", "space_group": "P-43m", "property": "optical response and colour of a metal", "method": {"name": "r²SCAN", "program": "dft", "known_error": "In our tests on 21 metals, its reflectance near 633 nm missed the measured one by 4 percentage points in the median, but by 19 to 28 in copper, TiN and AuAl₂, and in an earlier test by 38 in VN."}, "notes": ["The spectrum is that of independent particles, without local fields or spin–orbit coupling. The free electrons' damping isn't calculated, but taken as 0.1 eV. The transitions between bands are smeared by 0.1 eV, and their lifetimes, which would smooth peaks and dips, are left out.", "A reflectance is a flat surface's at normal incidence, and the colour is that of its mirror reflection in daylight. They and ε are means over polarisations. The film is free-standing and has that mean ε, and the sunlight is AM1.5G. The sphere is far smaller than the wavelength, and a value for a range is a mean over photon energy. The dip is the lowest clear local minimum from 390 to 750 nm, and its place is only rough.", "These are the figures of the magnetic order that is given, and can change much with that order. The plasma energy and colour can be far off if the moments are false.", "The lowest plasmon is taken as the first energy at which ε₁ rises through zero with an ε₂ under 2, or under 5 if that zero is sharp. The strongest peak of energy loss can lie far higher. Over 8 eV ε₁ often grazes zero, so the plasmon can be many eV wide, and another zero could have counted. Its energy hasn't been tested against measurement.", "The remaining notes are on the crystal's structure and ground state.", "Without a U, r²SCAN can turn an insulating sulfide or selenide with moments into a metal, as r²SCAN did GaV₄S₈ in our tests, though most such metals had no gap in HSE06 either.", "r²SCAN can give a metal moments that are too large, or that the real one lacks, and can choose the wrong order."], "values": {"unscreened_plasma_energy_of_free_electrons_eV": 1.27, "lowest_plasmon_eV": 20.24, "interband_onset_eV": null, "reflectance_percent": {"450 nm": 34, "550 nm": 38, "633 nm": 34, "650 nm": 33}, "permittivity_at_633_nm": {"ε1": 11, "ε2": 7.6}, "dip_in_reflectance": {"wavelength_nm": 450, "reflectance_percent": 34}, "interband_ε2": {"0.5 eV": 19, "0.75 eV": 18, "1 eV": 14, "1.25 eV": 5.9, "1.5 eV": 4.8, "2 eV": 8.7, "3 eV": 10, "5 eV": 1.7}, "colour_CIELAB": {"L*": 68, "a*": -3, "b*": 1, "C*": 3}, "sunlight_absorbed_by_an_opaque_piece_percent": 64, "daylight_through_a_10_nm_film_percent": 37, "absorption_of_a_small_sphere_in_water_um2_per_um3": {"400 to 700 nm": 15, "700 to 1350 nm": 7.7}, "mean_interband_ε2_from_800_to_2500_nm": 12}, "structure": {"cell": {"a": 5.24}, "sites": [["Ni", "3c", 0, 0.5, 0.5], ["V", "1b", 0.5, 0.5, 0.5], ["S", "4e", 0.2582, 0.2582, 0.2582]], "relaxed_in": "r²SCAN", "starting_structure": "a calculated one from the Open Quantum Materials Database"}, "ground_state": {"method": "r²SCAN", "program": "dft", "energy_above_hull_meV_per_atom": 5, "magnetic_order": "ferromagnetic"}, "notes_on_the_results": {"notes": ["The mean ε₁ first rises through zero at 0.36 eV, but with an ε₂ of 21 that is too damped to count as a plasmon. The lowest zero that is sharp, or has little loss, is the plasmon at 20.24 eV.", "Up to 8 eV, the mean ε₂ of the transitions between bands has local peaks of 12 at 2.4 eV and 8.0 at 6.2 eV. It is already over 1 at 0.3 eV, the lowest energy that is looked at, so no onset is given. A clear window, in which it stays under 1 just above the plasmon, is looked for only where the plasmon lies under 5 eV.", "Between 0.5 and 5 eV, a small sphere of it in water absorbs with its most prominent peak at 4.16 eV, where its cross-section for each volume is 64 μm² per μm³ and ε is −0.12 + 4.2i. The sphere's plasmon needs ε₁ near −3.5 and a small ε₂."]}, "run_times": {"this_property": ["r²SCAN single point with independent-particle optics (8 atoms, 864 k-points, 110 bands, k·p interpolation between the k-points, spin-polarised): 1.8 min on 4 vCPUs (AMD EPYC)."]}}